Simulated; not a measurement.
{"material": "amorphous SiO₂/largely crystalline HfO₂ with an oxide layer of 50% In and 50% Li, at 3.6×10¹⁴ cations/cm²", "family": "thinner and thicker dipole layers between amorphous silica and largely crystalline hafnia", "design": {"dopant": "Li", "codopant": "In", "share": 50, "cations": 4}, "added_cations_1e14_per_cm2": {"In": 1.81, "Li": 1.81}, "method": "Learned potentials made this structure. NEP89 quenched the two films, and PET-MAD relaxed them, and then, with every mass set to 25 u, melted the middle of the stack at 5000 K, held it at 3200 K for 4.5 ps, cooled it to 1400 K in 9 ps and then to 100 K, and relaxed it. r²SCAN at 500 eV (PAW, Γ point, dipole correction) then relaxed it for up to 12 steps, towards 0.12 eV/Å. Atoms tagged 0 stayed where the potentials put them, and those tagged 2 moved as one body. The undoped stacks' and crystalline oxides' values were calculated beforehand in the DFT code, with the same PAW files. A threshold shift is the vacuum step of a blank, which is the same stack with a layer of HfO₂, less this stack's. The blank's layer has as many cations as this one. What HSE06 adds to the blank is taken from a blank with eight. No cell was tested for whether bonds still join the silica to the hafnia.", "check_against_measurements": "At this dose the method failed its check. With La, Al and Y, mean shifts from the blank were 0.165 V off, where predicting no shift gives 0.166, though the three came out in the measured order. From the stack with no layer, which wasn't the check's zero, they were 0.05 V off. The measured values were interpolated or scaled from other doses, and the other elements and quantities are unchecked at this one. No measured shift was compared for In. No measured shift was compared for Li.", "limits": "There is no silicon channel, gate metal or fixed charge, and the layer was put at the interface by hand. The potentials have no explicit long-range electrostatics. PET-MAD's energies favour large dipoles more than r²SCAN's do, so it probably exaggerates differences between layers. The slab's free faces can set its gap. The melt's height is fixed by an assumed volume for each oxide, which the added thickness mostly repeats.", "note": "This is one small glass. Its step scatters from glass to glass by 0.6 to 1.2 V, depending on the layer, so only the mean of many is a prediction. A state's shares are as the DFT code divides it among the atoms, and another division would give other shares.", "zero_of_the_shifts": "The blank only adds HfO₂ to HfO₂, which should shift nothing, yet its vacuum step lies 0.21 ± 0.05 V from that of the stack with no layer, for an unknown cause. So the zero of these shifts is unsure by about that much, and those from the blank were mostly more negative than the measured ones.", "threshold_shift_of_all_cells_V": {"mean": -0.477, "standard_error": 0.083, "cells": 128, "mean_from_the_stack_with_no_layer": -0.264}, "r2SCAN": {"vacuum_step_hafnia_less_silica_eV": -0.133, "slab_gap_eV": 3.576, "highest_filled_state_shares": {"O": 0.93, "Si": 0.0, "Hf": 0.06, "In": 0.0, "Li": 0.0}, "lowest_empty_state_shares": {"O": 0.58, "Si": 0.1, "Hf": 0.07, "In": 0.24, "Li": 0.01}, "threshold_shift_V": -1.787, "largest_force_left_eV_per_angstrom": 0.116, "dopants": {"In": {"effective_coordination_number": 4.62, "oxygen_bond_angstrom": 2.122, "share_of_its_oxygens_on_Si": 0.4, "share_of_its_oxygens_on_Hf": 0.9}, "Li": {"effective_coordination_number": 2.73, "oxygen_bond_angstrom": 1.937, "share_of_its_oxygens_on_Si": 0.33, "share_of_its_oxygens_on_Hf": 0.83}}, "Si_O_Si_bridges": 42, "oxygens_on_one_Si": 11, "O_O_bonds": 0}, "structure_from_the_learned_potentials": {"cell_angstrom": [10.5, 10.5, 27.0], "elements": "O O O O O O O O Si O Si O O O Si O Si O O Si O Si O O Si Si Si O O O Si O O O Si O Si O O O Si O O O O O O O O Si Si Si Si O Si O O O O Si O O Si O Si O Si O O O Si Si Hf O O Hf Hf O O O O Hf O O O O O Hf O Hf O O O O Hf O O Hf O Hf O Hf O O O O O O Hf O O O O Hf Hf Hf O Hf O O Hf O O O Hf O Hf O O O Hf Hf O O Hf O Hf O O O Hf O Hf O In O O O Li Li In O", "tags": "00101010110110110010100000011110010101010110100010100010111100111010101121212222121221211112112121121212221122221211212211212212212211211112121111111111", "positions_angstrom": [[5.346, 7.885, 5.366], [6.791, 5.822, 5.767], [8.986, 0.059, 9.958], [0.037, 2.566, 6.582], [6.647, 7.327, 18.185], [3.437, 4.273, 8.001], [8.78, 5.213, 12.022], [1.665, 0.792, 5.614], [4.306, 9.48, 11.375], [8.438, 8.936, 11.793], [1.586, 2.216, 6.376], [7.291, 4.735, 9.858], [1.672, 7.404, 14.297], [2.336, 8.826, 7.113], [7.524, 0.045, 9.313], [2.241, 3.312, 10.215], [7.77, 0.373, 6.215], [4.191, 5.452, 5.743], [6.452, 4.752, 12.704], [1.474, 7.513, 7.589], [5.198, 2.986, 11.152], [8.383, 5.905, 6.036], [7.542, 0.557, 7.811], [5.347, 9.317, 7.563], [9.937, 8.491, 5.826], [5.214, 8.133, 8.677], [2.143, 9.734, 5.752], [0.6, 3.895, 12.037], [5.724, 9.605, 12.193], [4.441, 8.382, 10.049], [9.638, 10.064, 11.437], [5.153, 6.782, 7.762], [8.458, 3.424, 7.902], [2.913, 2.386, 12.698], [2.932, 2.97, 8.816], [4.05, 0.443, 10.753], [5.375, 6.476, 6.165], [6.897, 6.869, 11.14], [8.534, 5.994, 7.662], [0.423, 9.122, 10.96], [9.028, 3.075, 6.404], [4.18, 2.084, 16.283], [9.242, 7.441, 9.855], [8.937, 9.77, 5.916], [0.545, 6.429, 11.4], [9.098, 7.178, 5.29], [3.725, 9.862, 5.311], [1.899, 6.135, 6.809], [6.486, 0.945, 10.099], [8.52, 4.809, 8.772], [7.912, 8.001, 10.608], [2.922, 4.879, 6.57], [5.168, 9.394, 5.934], [10.449, 7.977, 7.281], [7.951, 8.887, 15.016], [0.84, 8.941, 5.047], [6.982, 8.829, 9.42], [9.9, 0.604, 12.541], [7.255, 7.459, 14.594], [2.195, 3.56, 11.856], [6.382, 10.398, 5.501], [2.355, 1.893, 7.763], [0.328, 7.643, 10.344], [4.378, 2.199, 8.933], [6.037, 0.035, 13.512], [8.192, 1.866, 5.707], [5.042, 1.666, 10.271], [2.261, 3.598, 5.779], [1.458, 7.372, 9.194], [8.988, 4.465, 5.552], [10.243, 5.027, 11.279], [7.245, 5.287, 11.391], [3.838, 2.254, 21.527], [7.541, 10.159, 14.048], [2.549, 4.007, 21.897], [3.189, 8.836, 14.434], [1.172, 4.006, 20.428], [0.05, 9.256, 20.131], [7.83, 5.749, 19.937], [7.824, 9.251, 19.936], [6.992, 9.226, 16.313], [3.834, 9.254, 21.528], [4.895, 10.178, 14.65], [5.303, 5.755, 20.13], [4.988, 7.504, 21.949], [4.369, 7.295, 14.61], [2.576, 9.254, 19.945], [4.748, 3.19, 13.06], [1.29, 3.981, 18.28], [10.493, 3.701, 16.424], [3.796, 3.867, 18.04], [7.794, 7.503, 21.889], [6.596, 4.0, 18.291], [3.097, 4.823, 12.42], [1.171, 7.507, 20.429], [4.382, 8.926, 16.823], [2.543, 0.504, 21.899], [0.537, 7.591, 16.038], [1.669, 7.529, 18.054], [3.84, 5.754, 21.525], [6.785, 5.444, 16.149], [6.423, 4.006, 20.422], [6.762, 0.591, 18.245], [10.235, 7.507, 21.953], [4.99, 4.005, 21.95], [2.546, 7.507, 21.901], [9.876, 4.74, 9.705], [9.117, 4.056, 17.926], [9.083, 9.254, 21.52], [2.58, 5.758, 19.944], [0.052, 2.257, 20.131], [5.299, 9.256, 20.132], [4.332, 6.041, 16.975], [9.085, 2.255, 21.521], [5.233, 3.89, 16.634], [2.652, 9.457, 17.871], [4.986, 0.506, 21.952], [2.627, 2.185, 17.7], [7.793, 0.507, 21.885], [10.233, 0.505, 21.949], [8.011, 5.742, 17.851], [6.585, 2.304, 16.282], [7.796, 4.008, 21.898], [3.951, 0.515, 18.12], [6.416, 0.506, 20.42], [7.826, 2.263, 19.937], [5.383, 0.483, 16.7], [0.055, 5.757, 20.136], [10.237, 4.004, 21.951], [1.413, 0.502, 18.29], [1.169, 0.506, 20.427], [9.084, 5.753, 21.523], [9.369, 1.991, 16.452], [9.546, 4.64, 14.937], [6.419, 7.506, 20.419], [4.516, 4.34, 14.75], [2.606, 5.557, 17.857], [1.563, 2.579, 16.09], [3.198, 9.037, 12.435], [2.578, 2.252, 19.946], [5.683, 7.413, 16.292], [5.3, 2.256, 20.132], [7.928, 2.329, 17.76], [9.54, 8.773, 15.219], [7.838, 5.43, 14.289], [5.916, 1.622, 13.356], [1.825, 9.268, 15.992], [9.504, 6.789, 17.116], [9.482, 0.908, 14.284], [7.562, 9.211, 18.106], [2.911, 5.686, 14.343], [1.53, 5.586, 16.102]]}, "structure_after_r2SCAN": {"cell_angstrom": [10.5, 10.5, 27.0], "elements": "O O O O O O O O Si O Si O O O Si O Si O O Si O Si O O Si Si Si O O O Si O O O Si O Si O O O Si O O O O O O O O Si Si Si Si O Si O O O O Si O O Si O Si O Si O O O Si Si Hf O O Hf Hf O O O O Hf O O O O O Hf O Hf O O O O Hf O O Hf O Hf O Hf O O O O O O Hf O O O O Hf Hf Hf O Hf O O Hf O O O Hf O Hf O O O Hf Hf O O Hf O Hf O O O Hf O Hf O In O O O Li Li In O", "tags": "00101010110110110010100000011110010101010110100010100010111100111010101121212222121221211112112121121212221122221211212211212212212211211112121111111111", "positions_angstrom": [[5.346, 7.885, 5.366], [6.791, 5.822, 5.767], [8.919, -0.004, 9.973], [0.037, 2.566, 6.582], [6.444, 6.926, 18.065], [3.437, 4.273, 8.001], [8.712, 5.162, 11.99], [1.665, 0.792, 5.614], [4.175, 9.358, 11.333], [8.36, 8.849, 11.771], [1.586, 2.216, 6.376], [7.266, 4.696, 9.813], [1.534, 7.09, 14.225], [2.336, 8.826, 7.113], [7.482, -0.026, 9.293], [2.172, 3.271, 10.169], [7.77, 0.373, 6.215], [4.191, 5.452, 5.743], [6.366, 4.582, 12.617], [1.474, 7.513, 7.589], [5.144, 2.858, 11.104], [8.383, 5.905, 6.036], [7.542, 0.557, 7.811], [5.347, 9.317, 7.563], [9.937, 8.491, 5.826], [5.214, 8.133, 8.677], [2.143, 9.734, 5.752], [0.517, 3.809, 12.002], [5.622, 9.418, 12.096], [4.337, 8.318, 9.985], [9.558, 9.986, 11.458], [5.153, 6.782, 7.762], [8.458, 3.424, 7.902], [2.792, 2.223, 12.599], [2.932, 2.97, 8.816], [3.956, 0.338, 10.714], [5.375, 6.476, 6.165], [6.822, 6.788, 11.11], [8.534, 5.994, 7.662], [0.348, 9.062, 10.967], [9.028, 3.075, 6.404], [3.997, 1.711, 16.191], [9.189, 7.377, 9.844], [8.937, 9.77, 5.916], [0.495, 6.371, 11.396], [9.098, 7.178, 5.29], [3.725, 9.862, 5.311], [1.899, 6.135, 6.809], [6.398, 0.808, 10.068], [8.52, 4.809, 8.772], [7.847, 7.911, 10.593], [2.922, 4.879, 6.57], [5.168, 9.394, 5.934], [10.449, 7.977, 7.281], [7.771, 8.559, 14.931], [0.84, 8.941, 5.047], [6.919, 8.736, 9.379], [9.784, 0.501, 12.592], [7.104, 7.13, 14.472], [2.1, 3.444, 11.806], [6.382, 10.398, 5.501], [2.355, 1.893, 7.763], [0.276, 7.587, 10.345], [4.356, 2.15, 8.899], [5.912, -0.206, 13.449], [8.192, 1.866, 5.707], [4.964, 1.539, 10.229], [2.261, 3.598, 5.779], [1.415, 7.348, 9.192], [8.988, 4.465, 5.552], [10.184, 4.975, 11.276], [7.17, 5.203, 11.358], [3.63, 1.829, 21.408], [7.386, 9.876, 14.016], [2.341, 3.582, 21.778], [3.041, 8.539, 14.396], [0.965, 3.581, 20.308], [-0.157, 8.832, 20.011], [7.622, 5.324, 19.817], [7.617, 8.826, 19.816], [6.776, 8.847, 16.213], [3.627, 8.829, 21.408], [4.754, 9.897, 14.544], [5.096, 5.33, 20.01], [4.781, 7.079, 21.829], [4.237, 6.988, 14.461], [2.369, 8.83, 19.825], [4.638, 2.965, 12.989], [1.09, 3.571, 18.149], [10.323, 3.298, 16.311], [3.591, 3.487, 17.923], [7.587, 7.078, 21.769], [6.409, 3.593, 18.173], [3.036, 4.665, 12.359], [0.964, 7.082, 20.31], [4.146, 8.554, 16.61], [2.336, 0.08, 21.779], [0.36, 7.235, 15.933], [1.452, 7.129, 17.923], [3.633, 5.329, 21.406], [6.614, 5.08, 16.042], [6.216, 3.581, 20.303], [6.575, 0.184, 18.126], [10.027, 7.082, 21.833], [4.783, 3.58, 21.83], [2.339, 7.082, 21.781], [9.868, 4.717, 9.69], [8.92, 3.65, 17.784], [8.875, 8.829, 21.4], [2.372, 5.333, 19.824], [-0.155, 1.832, 20.012], [5.091, 8.832, 20.013], [4.122, 5.688, 16.859], [8.877, 1.83, 21.401], [5.052, 3.499, 16.556], [2.457, 9.06, 17.764], [4.779, 0.081, 21.832], [2.431, 1.781, 17.586], [7.586, 0.082, 21.765], [10.026, 0.08, 21.829], [7.826, 5.345, 17.749], [6.402, 1.914, 16.169], [7.588, 3.583, 21.778], [3.759, 0.104, 18.005], [6.208, 0.081, 20.3], [7.619, 1.838, 19.817], [5.201, 0.1, 16.599], [-0.152, 5.332, 20.016], [10.03, 3.579, 21.831], [1.218, 0.089, 18.178], [0.962, 0.081, 20.308], [8.877, 5.328, 21.403], [9.18, 1.584, 16.316], [9.408, 4.232, 14.806], [6.211, 7.081, 20.299], [4.381, 4.032, 14.688], [2.406, 5.162, 17.744], [1.366, 2.14, 15.974], [3.082, 8.888, 12.394], [2.371, 1.827, 19.826], [5.506, 7.028, 16.164], [5.093, 1.832, 20.012], [7.743, 1.92, 17.639], [9.356, 8.437, 15.151], [7.738, 5.128, 14.236], [5.782, 1.379, 13.276], [1.614, 8.932, 15.905], [9.306, 6.368, 16.961], [9.383, 0.67, 14.394], [7.355, 8.794, 17.999], [2.788, 5.395, 14.311], [1.346, 5.195, 15.977]]}, "run_times": ["melt and quench of 2 cells with the learned potential PET-MAD, 64 runs (152 atoms): 3,425 to 6,943 s each on 4 vCPUs (AMD EPYC, Intel Xeon).", "r²SCAN relaxation, 128 runs (152 atoms): 103 to 882 s each on 16 vCPUs (AMD EPYC, Intel Xeon).", "HSE06 single point, 4 runs (152 atoms): 341 to 690 s each on 16 vCPUs (AMD EPYC, Intel Xeon)."]}